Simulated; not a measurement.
{"material": "amorphous Si₆₇B₂₆Al₇ oxide", "family": "silicate glasses and oxynitrides", "design": {"base": "Si", "second": "B", "second_percent": 26, "third": "Al", "third_percent": 7, "fourth": null, "fourth_percent": 0, "nitrogen": 0}, "nominal_atomic_percent": {"Al": 2.47, "B": 9.17, "O": 64.73, "Si": 23.63}, "method": "One cell of this glass, which learned potentials quenched from the melt and DFT then relaxed. One cell's values scatter about the glass's. Springs kept the hot anions from pairing. So fast a quench leaves more disorder than a real glass has, and the composition may really crystallise or unmix. VASP then calculated the cells in r²SCAN+rVV10 at one k-point, without spin. A cell counts as relaxed if no force is over 0.15 eV/Å. A learned potential proposes how the ions follow a strain or a field, and directions in which it slides are pinned. That can leave one cell's modulus a fifth too high. The moduli are Voigt's averages, an upper bound. Neighbours are counted within 1.32 times the cation's usual distance to its three nearest anions, and their means are over the cations. The mean bond length averages each kind of bond's median. The formation energy is from the elements' crystals and molecules, whose runs had their own cutoff and k-meshes, with no correction. The electrons' responses are plain r²SCAN's. The spectrum is of independent electrons on a finer mesh, with the empty bands raised by HSE06's shift. Tauc's line is fitted where α is 30,000 to 200,000 per cm, and no gap is given where it ends well below the cells' lowest transitions. The index is at 633 nm, from ε∞ in a finite field, with that spectrum's dispersion.", "check_against_measurements": {"summary": "Against measurements on dense films and bulk glasses of oxides and oxynitrides, this method's mean error, and its root-mean-square error in a change, were: density 1% low and 5% (45 cases); Young's modulus 18% low and 21% (29 cases); index 1% high and 3% (34 cases); dielectric constant κ 3% low and 37% (76 cases); Tauc gap 13% low and 23% (31 cases, and 1 with no value). Over amorphous materials of all sorts, they were 1% high and 2% for 50 bond lengths, and 1% high and 13% for 53 coordination numbers. No formation energy or thermal conductivity was compared.", "properties": {"density": {"bar": "met", "least_change_taken_as_resolved": "12%"}, "Young's modulus": {"bar": "missed, with an error in a change of 21% (23% among films), against a bar of 11% and 64% for predicting no change", "least_change_taken_as_resolved": "26%"}, "refractive index": {"bar": "missed, with an error in a change of 4.1% among films, against a bar of 3.5% and 19% for predicting no change", "least_change_taken_as_resolved": "7%"}, "dielectric constant κ": {"bar": "missed, with an error in a change of 37% (45% among films), against a bar of 15% and 90% for predicting no change", "least_change_taken_as_resolved": "57%"}, "Tauc gap": {"bar": "missed, with an error in a change of 23%, against a bar of 9% and 39% for predicting no change", "least_change_taken_as_resolved": "26%"}, "mean bond length": {"bar": "missed, with an error in a change of 2.7% among films, against a bar of 2% and 22% for predicting no change", "least_change_taken_as_resolved": "4%"}, "mean coordination number": {"bar": "missed, with an error in a change of 13% (15% among films), against a bar of 10% and 69% for predicting no change", "least_change_taken_as_resolved": "17%"}}}, "atoms_in_the_cell": {"Al": 3, "B": 9, "O": 66, "Si": 24}, "density_g_per_cm3": 2.285, "youngs_modulus_gpa": 61.69, "mean_coordination": 3.778, "mean_bond_length_angstrom": 1.579, "formation_energy_ev_per_atom": -2.877, "static_dielectric_constant": 4.254, "refractive_index": 1.496, "tauc_gap_ev": 7.586, "bulk_modulus_gpa": 41.782, "shear_modulus_gpa": 24.599, "electronic_dielectric_constant": 2.214, "hse06_gap_between_levels_at_gamma_ev": 6.348, "failures": [], "structure_from_the_learned_potential": {"cubic_cell_side_angstrom": 11.186, "positions_angstrom": {"Al": [[0.581, 3.663, 5.444], [7.168, 5.624, 4.598], [3.838, 6.148, 5.216]], "B": [[0.745, 8.276, 3.954], [3.921, 2.71, 2.217], [6.592, 3.916, 8.693], [6.629, 0.982, 3.801], [6.055, 1.511, 8.635], [7.275, 5.006, 10.825], [10.01, 2.92, 8.19], [9.797, 5.777, 11.157], [5.418, 4.77, 6.53]], "O": [[6.272, 0.981, 7.405], [5.054, 0.969, 9.423], [3.436, 5.559, 3.634], [3.69, 3.086, 8.585], [8.608, 5.222, 10.855], [5.628, 5.817, 5.639], [6.505, 4.883, 0.762], [6.696, 4.928, 9.58], [4.072, 8.341, 1.902], [2.061, 8.002, 3.648], [1.502, 5.241, 8.446], [1.399, 5.955, 1.865], [10.028, 6.412, 1.152], [4.126, 4.349, 6.324], [9.527, 6.474, 7.954], [3.471, 2.319, 11.077], [9.124, 8.661, 4.715], [9.984, 10.99, 5.691], [0.985, 1.831, 0.634], [10.13, 8.461, 9.776], [7.592, 9.404, 2.788], [4.335, 8.092, 4.779], [5.919, 9.798, 0.75], [5.044, 8.455, 7.474], [8.292, 5.455, 5.842], [1.225, 11.184, 2.376], [10.829, 5.68, 10.265], [9.108, 3.871, 7.802], [3.376, 10.259, 3.524], [3.413, 1.526, 2.606], [7.84, 2.847, 1.504], [4.26, 8.91, 10.241], [10.094, 1.387, 2.027], [3.9, 1.702, 6.418], [5.952, 0.188, 2.9], [6.906, 4.365, 3.465], [0.869, 0.121, 7.217], [9.853, 8.974, 7.219], [7.918, 0.251, 1.143], [0.421, 8.925, 5.097], [2.803, 3.671, 1.855], [11.039, 7.823, 3.027], [9.963, 1.635, 7.73], [11.016, 3.25, 9.082], [0.712, 7.646, 7.912], [3.376, 10.632, 0.91], [1.031, 9.946, 9.609], [11.088, 2.067, 5.394], [7.228, 7.053, 3.681], [6.005, 1.458, 4.898], [6.711, 2.613, 9.107], [5.185, 3.058, 2.124], [3.128, 7.227, 8.735], [6.254, 4.203, 7.388], [0.706, 8.224, 0.534], [2.379, 0.916, 9.194], [1.822, 3.3, 6.603], [10.845, 4.951, 6.157], [10.761, 10.606, 0.384], [7.936, 1.31, 3.578], [2.548, 6.519, 6.292], [1.596, 4.163, 10.776], [1.154, 4.177, 3.869], [3.004, 9.848, 8.036], [6.712, 9.001, 5.374], [4.725, 10.528, 5.901]], "Si": [[0.594, 4.58, 9.575], [1.76, 10.802, 8.457], [9.451, 5.211, 6.889], [10.803, 0.956, 6.492], [6.643, 3.846, 2.004], [3.881, 8.638, 8.661], [3.295, 3.082, 7.0], [4.375, 9.366, 0.61], [0.031, 9.297, 10.679], [1.954, 6.634, 7.771], [3.494, 8.653, 3.41], [3.665, 1.784, 9.561], [0.137, 0.616, 1.331], [8.493, 1.473, 2.053], [10.33, 7.838, 8.25], [6.851, 10.464, 1.865], [5.228, 9.013, 5.953], [2.098, 2.956, 0.452], [2.131, 4.962, 2.922], [0.243, 7.092, 1.627], [5.227, 0.844, 6.161], [7.658, 8.499, 4.123], [2.848, 0.034, 2.342], [10.144, 9.394, 5.691]]}}, "structure_relaxed_by_dft": {"cubic_cell_side_angstrom": 11.152, "positions_angstrom": {"Al": [[0.572, 3.659, 5.429], [7.138, 5.624, 4.564], [3.821, 6.112, 5.212]], "B": [[0.747, 8.244, 3.964], [3.912, 2.692, 2.225], [6.587, 3.886, 8.649], [6.597, 0.983, 3.776], [6.074, 1.485, 8.609], [7.212, 5.021, 10.775], [9.961, 2.9, 8.164], [9.745, 5.771, 11.118], [5.407, 4.751, 6.507]], "O": [[6.274, 0.951, 7.377], [5.061, 0.96, 9.4], [3.445, 5.526, 3.623], [3.689, 3.088, 8.575], [8.538, 5.273, 10.803], [5.617, 5.798, 5.614], [6.441, 4.894, 0.749], [6.637, 4.91, 9.529], [4.061, 8.295, 1.901], [2.061, 7.955, 3.656], [1.493, 5.211, 8.407], [1.395, 5.931, 1.856], [9.992, 6.401, 1.151], [4.092, 4.37, 6.324], [9.475, 6.467, 7.93], [3.477, 2.293, 11.058], [9.107, 8.561, 4.746], [9.927, 10.95, 5.647], [0.989, 1.816, 0.627], [10.086, 8.431, 9.773], [7.661, 9.412, 2.784], [4.335, 8.052, 4.772], [5.93, 9.719, 0.757], [5.047, 8.421, 7.451], [8.26, 5.46, 5.81], [1.221, 11.138, 2.377], [10.782, 5.646, 10.229], [9.072, 3.866, 7.769], [3.363, 10.211, 3.535], [3.395, 1.52, 2.631], [7.821, 2.878, 1.465], [4.249, 8.881, 10.208], [10.064, 1.405, 2.022], [3.906, 1.718, 6.411], [5.936, 0.159, 2.886], [6.882, 4.358, 3.448], [0.846, 0.12, 7.186], [9.832, 8.979, 7.228], [7.884, 0.28, 1.11], [0.431, 8.897, 5.108], [2.795, 3.656, 1.855], [11.006, 7.804, 3.029], [9.896, 1.616, 7.698], [10.973, 3.221, 9.053], [0.702, 7.619, 7.917], [3.395, 10.603, 0.921], [1.022, 9.926, 9.583], [11.03, 2.073, 5.374], [7.184, 7.048, 3.638], [5.967, 1.459, 4.868], [6.74, 2.589, 9.072], [5.175, 3.035, 2.118], [3.128, 7.185, 8.707], [6.235, 4.148, 7.341], [0.721, 8.203, 0.538], [2.385, 0.913, 9.147], [1.803, 3.278, 6.588], [10.814, 4.955, 6.139], [10.711, 10.574, 0.397], [7.898, 1.339, 3.541], [2.524, 6.523, 6.261], [1.599, 4.142, 10.733], [1.153, 4.166, 3.862], [2.985, 9.799, 7.998], [6.698, 9.0, 5.333], [4.702, 10.494, 5.888]], "Si": [[0.587, 4.555, 9.541], [1.749, 10.767, 8.419], [9.412, 5.211, 6.862], [10.742, 0.95, 6.459], [6.609, 3.853, 1.983], [3.878, 8.601, 8.632], [3.278, 3.084, 6.995], [4.376, 9.321, 0.613], [0.028, 9.274, 10.657], [1.942, 6.611, 7.747], [3.489, 8.608, 3.41], [3.672, 1.771, 9.536], [0.136, 0.615, 1.338], [8.463, 1.503, 2.02], [10.286, 7.822, 8.246], [6.859, 10.425, 1.848], [5.22, 8.983, 5.929], [2.102, 2.941, 0.449], [2.133, 4.943, 2.91], [0.244, 7.074, 1.626], [5.218, 0.841, 6.14], [7.656, 8.478, 4.101], [2.847, 0.026, 2.354], [10.114, 9.357, 5.689]]}}, "run_times": ["melt and quench on the learned potential PET-MAD-S 1.6 (with VASP's single points, to correct its pressure), 6 runs (102 atoms): 5,952 to 9,011 s each on 4 vCPUs (AMD EPYC).", "r²SCAN+rVV10 relaxation in VASP, 6 runs (102 atoms): 217 to 801 s each on 16 vCPUs (AMD EPYC, Intel Xeon).", "r²SCAN response to a field in VASP, 4 runs (102 atoms): 615 to 1,284 s each on 16 vCPUs (AMD EPYC, Intel Xeon).", "r²SCAN response to a field in VASP (again, by damped steps, as the Born charges had missed their sum rule), 4 runs (102 atoms): 916 to 2,418 s each on 16 vCPUs (AMD EPYC, Intel Xeon).", "r²SCAN+rVV10 force constants in VASP, 4 runs (102 atoms): 387 to 730 s each on 16 vCPUs (AMD EPYC, Intel Xeon).", "r²SCAN+rVV10 elastic constants in VASP, 6 runs (102 atoms): 572 to 1,639 s each on 16 vCPUs (AMD EPYC, Intel Xeon).", "HSE06 levels in VASP, 4 runs (102 atoms): 116 to 135 s each on 16 vCPUs (Intel Xeon).", "r²SCAN optical spectrum in VASP, 4 runs (102 atoms): 394 to 820 s each on 16 vCPUs (AMD EPYC, Intel Xeon)."]}